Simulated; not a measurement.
{"material": "amorphous TaYO₄ on Si", "family": "amorphous insulators on silicon, germanium and other cubic channels", "design": {"channel": "Si", "host": "Y", "guest": "Ta", "share": 0.5, "nitrogen": 0}, "what": "one periodic stack of amorphous TaYO₄ and Si(001), with two interfaces", "formula": "Ta18Y18O88Si88", "method": "A stack is periodic, with two abrupt interfaces on Si(001), and has no native oxide, interlayer, hydrogen or fixed charge. The insulator has just enough extra anions to take the electrons of the faces' cut bonds. The insulator was melted and quenched between the faces by the learned potential PET-MAD, with every mass set to 25 u, under restraints that keep the channel whole, its back bonds free of anions, the anions apart and the film unpolarised. Then r²SCAN relaxed it for up to about eight steps at one k-point, with the channel's inner planes held, and lined up the two sides by the potentials at their atoms. The insulator's edges are medians over 6 cells of the glass alone, which PET-MAD quenched and r²SCAN relaxed. They are from PBE0 with 1/ε∞ of exact exchange, in one snapshot of PET-MAD's zero-point and 300 K vibrations. The channel's edges are HSE06's at r²SCAN's lattice, with the valence edge raised as spin–orbit coupling raises r²SCAN's. The code is our DFT code, but for the channel's lattice and spin–orbit shift and the glass's ε∞, which are VASP's.", "check_against_measurements": {"summary": "This method failed its check, against internal photoemission from one group on 12 channels and photoemission from seven groups on silicon. Between channels, a change in the insulator's conduction edge over the channel's valence edge was 0.68 eV off (root mean square), where 0.5 was allowed and predicting no change gives 0.70. A change of insulator was 0.69 eV off for electrons, against 0.64, and 0.87 for holes, against 0.92. Without silica, both were about twice as far off as predicting no change. Against internal photoemission, the conduction edges of insulators other than silica lay 0.5 eV too low on silicon, on average, and 0.5 eV too high on germanium. Barriers for holes were 0.7 eV too high on average, and Al₂O₃'s and HfO₂'s on silicon 0.9 to 2.3 eV too high. Nine of the alloy channels weren't compared, SiGe among them. The channel's gap, which the barrier for electrons subtracts, is unchecked, as are the density, the permittivity and the bonds.", "properties": {}}, "caveats": ["The potential feels no long-range field, and it sets where the ions near the interface end up, and so the interface's dipole. Melting eight pairs again in r²SCAN moved their mean barriers by up to 0.7 eV, and the standard errors leave that out.", "A stack has a gap if r²SCAN gives it over 0.3 eV at its one k-point. The others are averaged in, and the mean is unsound if they are the majority.", "By our own rule, a cell is partly crystallised if its cations' strongest Bragg peak is over half a perfect crystal's. Glassy ones have 0.15 to 0.4 of it, and some lie between.", "The hybrid's gaps of these glasses can miss those of real films by about 2 eV either way. Silica's is 9.9 eV against a measured 8.9 (Afanas'ev and Stesmans, 2000)."], "against_photoemission": "This very pair wasn't compared. In the check's Ta₂O₅ on Si, the barrier for holes is 0.53 eV above one group's measured value. In the check's Y₂O₃ on Si, the insulator's conduction edge over the channel's valence edge is 0.13 eV below the median of 2 series of measurements (whose values span 0.4 eV), and the barrier for holes is 0.14 eV below the median of 2 series of measurements (whose values span 0.8 eV). This design may miss by another amount.", "this_stack": {"electron_barrier_ev": 1.541, "hole_barrier_ev": 3.278, "r2scan_gap_at_one_k_point_ev": 1.074}, "mean_of_all_stacks": {"electron_barrier_ev": 1.166, "hole_barrier_ev": 3.645, "percent_with_a_gap": 100.0}, "partly_crystallised": false, "strongest_bragg_peak_of_the_cations": 0.414, "mean_atom_of_the_channel_faces": {"bonds_to_insulator_anions": 2.0, "bonds_to_insulator_cations": 0.0, "bonds_along_the_face": 0.0, "share_with_under_four_bonds": 0.0}, "largest_force_left_ev_angstrom": 0.143, "quench_ps": 14.4, "structure_from_learned_potential": {"lattice_angstrom": [[10.88, 0.0, 0.0], [0.0, 10.88, 0.0], [0.0, 0.0, 30.695]], "sites_fractional": [["Si", 0.9754, 0.9853, 0.4426], ["Si", 0.2648, 0.2672, 0.4497], ["Si", 0.0305, 0.5157, 0.445], ["Si", 0.2367, 0.7288, 0.4411], ["Si", 0.5284, 0.0083, 0.4465], ["Si", 0.6982, 0.2468, 0.4474], ["Si", 0.4677, 0.4788, 0.4413], ["Si", 0.7795, 0.7692, 0.4465], ["Si", 0.1275, 0.3687, 0.4005], ["Si", 0.3741, 0.119, 0.4053], ["Si", 0.1228, 0.8766, 0.4004], ["Si", 0.3744, 0.6256, 0.3963], ["Si", 0.6103, 0.3767, 0.3962], ["Si", 0.8645, 0.1377, 0.4046], ["Si", 0.6335, 0.8726, 0.3998], ["Si", 0.88, 0.6221, 0.4021], ["Si", 0.9967, 0.2487, 0.3568], ["Si", 0.2505, 0.0012, 0.3569], ["Si", 0.0001, 0.7486, 0.3552], ["Si", 0.2476, 0.4969, 0.3542], ["Si", 0.4912, 0.243, 0.3547], ["Si", 0.7527, 0.0045, 0.3558], ["Si", 0.5042, 0.7517, 0.3549], ["Si", 0.7498, 0.5009, 0.3564], ["Si", 0.125, 0.125, 0.3101], ["Si", 0.375, 0.375, 0.3101], ["Si", 0.125, 0.625, 0.3101], ["Si", 0.375, 0.875, 0.3101], ["Si", 0.625, 0.125, 0.3101], ["Si", 0.875, 0.375, 0.3101], ["Si", 0.625, 0.625, 0.3101], ["Si", 0.875, 0.875, 0.3101], ["Si", 0.0, 0.0, 0.2658], ["Si", 0.25, 0.25, 0.2658], ["Si", 0.0, 0.5, 0.2658], ["Si", 0.25, 0.75, 0.2658], ["Si", 0.5, 0.0, 0.2658], ["Si", 0.75, 0.25, 0.2658], ["Si", 0.5, 0.5, 0.2658], ["Si", 0.75, 0.75, 0.2658], ["Si", 0.125, 0.375, 0.2215], ["Si", 0.375, 0.125, 0.2215], ["Si", 0.125, 0.875, 0.2215], ["Si", 0.375, 0.625, 0.2215], ["Si", 0.625, 0.375, 0.2215], ["Si", 0.875, 0.125, 0.2215], ["Si", 0.625, 0.875, 0.2215], ["Si", 0.875, 0.625, 0.2215], ["Si", 0.0, 0.25, 0.1772], ["Si", 0.25, 0.0, 0.1772], ["Si", 0.0, 0.75, 0.1772], ["Si", 0.25, 0.5, 0.1772], ["Si", 0.5, 0.25, 0.1772], ["Si", 0.75, 0.0, 0.1772], ["Si", 0.5, 0.75, 0.1772], ["Si", 0.75, 0.5, 0.1772], ["Si", 0.125, 0.125, 0.1329], ["Si", 0.375, 0.375, 0.1329], ["Si", 0.125, 0.625, 0.1329], ["Si", 0.375, 0.875, 0.1329], ["Si", 0.625, 0.125, 0.1329], ["Si", 0.875, 0.375, 0.1329], ["Si", 0.625, 0.625, 0.1329], ["Si", 0.875, 0.875, 0.1329], ["Si", 0.006, 0.9998, 0.0874], ["Si", 0.2501, 0.2499, 0.0877], ["Si", 0.0118, 0.4935, 0.0882], ["Si", 0.2451, 0.7514, 0.0864], ["Si", 0.5004, 0.004, 0.0895], ["Si", 0.7474, 0.2514, 0.0879], ["Si", 0.4963, 0.5061, 0.0865], ["Si", 0.756, 0.7412, 0.0913], ["Si", 0.1303, 0.3678, 0.0394], ["Si", 0.3833, 0.1361, 0.0433], ["Si", 0.1326, 0.8833, 0.0386], ["Si", 0.362, 0.6242, 0.0401], ["Si", 0.6304, 0.3856, 0.0426], ["Si", 0.877, 0.1258, 0.0454], ["Si", 0.6261, 0.8661, 0.052], ["Si", 0.8897, 0.6253, 0.0473], ["Si", 0.9857, 0.2541, 0.9966], ["Si", 0.2923, 0.9924, 0.9967], ["Si", 0.973, 0.7768, 0.0006], ["Si", 0.2609, 0.4788, 0.9896], ["Si", 0.4828, 0.2885, 0.9989], ["Si", 0.7631, 0.9745, 0.01], ["Si", 0.4884, 0.7686, 0.0056], ["Si", 0.7953, 0.4788, 0.0036], ["O", 0.878, 0.8792, 0.4585], ["Y", 0.1318, 0.597, 0.6354], ["O", 0.6896, 0.4114, 0.8897], ["O", 0.051, 0.6145, 0.7678], ["O", 0.8831, 0.3644, 0.986], ["O", 0.7572, 0.1511, 0.8954], ["Ta", 0.9463, 0.6463, 0.7183], ["O", 0.0086, 0.7207, 0.9532], ["O", 0.6647, 0.1063, 0.8042], ["O", 0.0129, 0.1541, 0.8619], ["Ta", 0.8069, 0.9407, 0.7587], ["Y", 0.1011, 0.1075, 0.7992], ["O", 0.0808, 0.9392, 0.9088], ["O", 0.7592, 0.8969, 0.6472], ["O", 0.5461, 0.7017, 0.6491], ["Ta", 0.1336, 0.7721, 0.9113], ["Ta", 0.4037, 0.5865, 0.813], ["O", 0.0048, 0.0105, 0.5745], ["Ta", 0.1937, 0.2565, 0.6409], ["O", 0.2392, 0.5892, 0.5634], ["Y", 0.5217, 0.746, 0.5121], ["O", 0.0514, 0.7365, 0.5288], ["O", 0.8099, 0.6028, 0.7739], ["O", 0.6061, 0.616, 0.5629], ["O", 0.3241, 0.742, 0.7827], ["O", 0.8532, 0.7176, 0.6004], ["O", 0.5026, 0.3951, 0.5708], ["O", 0.204, 0.2891, 0.8982], ["O", 0.7618, 0.169, 0.6219], ["O", 0.055, 0.2459, 0.7477], ["Y", 0.1479, 0.4083, 0.545], ["O", 0.7841, 0.6744, 0.6939], ["O", 0.6204, 0.1228, 0.4582], ["O", 0.8073, 0.8848, 0.8187], ["O", 0.4537, 0.1906, 0.7698], ["O", 0.5502, 0.126, 0.6865], ["O", 0.8006, 0.6511, 0.8641], ["Y", 0.4259, 0.7213, 0.7084], ["O", 0.0942, 0.8863, 0.8115], ["Ta", 0.1196, 0.0786, 0.5392], ["Ta", 0.7173, 0.6741, 0.6383], ["O", 0.1291, 0.2237, 0.5758], ["O", 0.3655, 0.3797, 0.4607], ["O", 0.6814, 0.3314, 0.4909], ["Ta", 0.5005, 0.1063, 0.8183], ["O", 0.6784, 0.0319, 0.9706], ["Y", 0.6203, 0.8058, 0.8194], ["O", 0.8208, 0.2993, 0.6978], ["O", 0.9042, 0.0945, 0.7771], ["O", 0.2526, 0.2796, 0.698], ["Y", 0.4261, 0.5736, 0.6046], ["Y", 0.4862, 0.3934, 0.8919], ["O", 0.7712, 0.5581, 0.9587], ["Ta", 0.6675, 0.0463, 0.6459], ["O", 0.2428, 0.0665, 0.853], ["Y", 0.8521, 0.3596, 0.6244], ["O", 0.0013, 0.0266, 0.6842], ["O", 0.1645, 0.7992, 0.6067], ["Ta", 0.9399, 0.1723, 0.7078], ["O", 0.7798, 0.4375, 0.5586], ["Ta", 0.1486, 0.4443, 0.8794], ["O", 0.4899, 0.6963, 0.858], ["O", 0.5473, 0.9995, 0.6073], ["Ta", 0.2092, 0.7599, 0.5473], ["Y", 0.8325, 0.2116, 0.8349], ["O", 0.3256, 0.5051, 0.7681], ["Ta", 0.6168, 0.1032, 0.9198], ["Y", 0.4334, 0.8106, 0.9127], ["Y", 0.6526, 0.2379, 0.7335], ["O", 0.7209, 0.5073, 0.6375], ["Y", 0.3581, 0.0921, 0.7082], ["O", 0.4115, 0.8973, 0.9884], ["O", 0.3237, 0.5038, 0.864], ["O", 0.5391, 0.7115, 0.9609], ["O", 0.3785, 0.8997, 0.6854], ["O", 0.0068, 0.4847, 0.5896], ["O", 0.0224, 0.2578, 0.6563], ["O", 0.3149, 0.6167, 0.6644], ["O", 0.7352, 0.7103, 0.4929], ["O", 0.262, 0.7516, 0.9477], ["O", 0.5395, 0.2421, 0.9514], ["Ta", 0.8152, 0.5184, 0.901], ["O", 0.3982, 0.763, 0.5699], ["O", 0.527, 0.542, 0.4858], ["O", 0.0008, 0.4756, 0.4953], ["O", 0.611, 0.4383, 0.7277], ["O", 0.0402, 0.1821, 0.9547], ["O", 0.2717, 0.8223, 0.8685], ["O", 0.2472, 0.4047, 0.6163], ["O", 0.7451, 0.3501, 0.7941], ["O", 0.7734, 0.0722, 0.7125], ["O", 0.502, 0.2019, 0.8706], ["O", 0.1937, 0.5031, 0.9435], ["O", 0.5032, 0.9305, 0.4896], ["O", 0.1391, 0.6186, 0.4513], ["Ta", 0.1398, 0.1115, 0.9043], ["O", 0.0226, 0.5042, 0.6929], ["Y", 0.9534, 0.7268, 0.8173], ["O", 0.2415, 0.9593, 0.5474], ["O", 0.3007, 0.7584, 0.4887], ["O", 0.4537, 0.94, 0.8141], ["O", 0.3866, 0.3922, 0.9768], ["O", 0.1233, 0.3981, 0.8221], ["Y", 0.3653, 0.9252, 0.6141], ["Ta", 0.2663, 0.8867, 0.8102], ["Ta", 0.622, 0.4512, 0.5351], ["O", 0.2652, 0.0542, 0.9493], ["O", 0.6509, 0.8771, 0.7529], ["O", 0.0898, 0.6435, 0.8704], ["O", 0.2811, 0.1056, 0.6379], ["O", 0.2587, 0.0163, 0.7665], ["O", 0.5345, 0.4629, 0.8237], ["Ta", 0.6681, 0.5019, 0.7777], ["O", 0.0281, 0.7376, 0.6757], ["O", 0.0405, 0.0454, 0.4854], ["O", 0.8629, 0.8763, 0.9909], ["O", 0.5621, 0.9632, 0.8902], ["Y", 0.1466, 0.4312, 0.7494], ["Y", 0.8914, 0.6103, 0.5412], ["Y", 0.9642, 0.8903, 0.6307], ["O", 0.2035, 0.2351, 0.4971], ["O", 0.9208, 0.8184, 0.747], ["O", 0.5475, 0.6493, 0.7753], ["O", 0.9636, 0.4343, 0.8917]]}, "structure_after_r2scan": {"lattice_angstrom": [[10.88, 0.0, 0.0], [0.0, 10.88, 0.0], [0.0, 0.0, 30.695]], "sites_fractional": [["Si", 0.9743, 0.9837, 0.4414], ["Si", 0.265, 0.2682, 0.4477], ["Si", 0.0306, 0.5148, 0.4432], ["Si", 0.2353, 0.7283, 0.4398], ["Si", 0.5277, 0.0056, 0.4444], ["Si", 0.6964, 0.2437, 0.4459], ["Si", 0.4675, 0.4795, 0.4401], ["Si", 0.7782, 0.7688, 0.4454], ["Si", 0.1275, 0.3683, 0.3993], ["Si", 0.3735, 0.118, 0.4051], ["Si", 0.1219, 0.8763, 0.3998], ["Si", 0.3751, 0.6274, 0.3958], ["Si", 0.6107, 0.3761, 0.3957], ["Si", 0.8648, 0.1377, 0.4044], ["Si", 0.6335, 0.8715, 0.3986], ["Si", 0.8786, 0.6213, 0.4018], ["Si", 0.9964, 0.2479, 0.356], ["Si", 0.25, 0.0008, 0.3563], ["Si", 0.9993, 0.7476, 0.3549], ["Si", 0.2481, 0.4974, 0.3537], ["Si", 0.4908, 0.2424, 0.3545], ["Si", 0.7531, 0.0045, 0.3554], ["Si", 0.5046, 0.7519, 0.3541], ["Si", 0.7494, 0.5005, 0.3558], ["Si", 0.125, 0.125, 0.3101], ["Si", 0.375, 0.375, 0.3101], ["Si", 0.125, 0.625, 0.3101], ["Si", 0.375, 0.875, 0.3101], ["Si", 0.625, 0.125, 0.3101], ["Si", 0.875, 0.375, 0.3101], ["Si", 0.625, 0.625, 0.3101], ["Si", 0.875, 0.875, 0.3101], ["Si", 0.0, 0.0, 0.2658], ["Si", 0.25, 0.25, 0.2658], ["Si", 0.0, 0.5, 0.2658], ["Si", 0.25, 0.75, 0.2658], ["Si", 0.5, 0.0, 0.2658], ["Si", 0.75, 0.25, 0.2658], ["Si", 0.5, 0.5, 0.2658], ["Si", 0.75, 0.75, 0.2658], ["Si", 0.125, 0.375, 0.2215], ["Si", 0.375, 0.125, 0.2215], ["Si", 0.125, 0.875, 0.2215], ["Si", 0.375, 0.625, 0.2215], ["Si", 0.625, 0.375, 0.2215], ["Si", 0.875, 0.125, 0.2215], ["Si", 0.625, 0.875, 0.2215], ["Si", 0.875, 0.625, 0.2215], ["Si", 0.0, 0.25, 0.1772], ["Si", 0.25, 0.0, 0.1772], ["Si", 0.0, 0.75, 0.1772], ["Si", 0.25, 0.5, 0.1772], ["Si", 0.5, 0.25, 0.1772], ["Si", 0.75, 0.0, 0.1772], ["Si", 0.5, 0.75, 0.1772], ["Si", 0.75, 0.5, 0.1772], ["Si", 0.125, 0.125, 0.1329], ["Si", 0.375, 0.375, 0.1329], ["Si", 0.125, 0.625, 0.1329], ["Si", 0.375, 0.875, 0.1329], ["Si", 0.625, 0.125, 0.1329], ["Si", 0.875, 0.375, 0.1329], ["Si", 0.625, 0.625, 0.1329], ["Si", 0.875, 0.875, 0.1329], ["Si", 0.0038, 0.0003, 0.087], ["Si", 0.2496, 0.2503, 0.0874], ["Si", 0.0094, 0.4952, 0.0876], ["Si", 0.2446, 0.7504, 0.0862], ["Si", 0.5002, 0.0035, 0.0891], ["Si", 0.7468, 0.2513, 0.0881], ["Si", 0.4952, 0.5058, 0.0863], ["Si", 0.7542, 0.7421, 0.091], ["Si", 0.1272, 0.3674, 0.0389], ["Si", 0.3807, 0.1336, 0.0424], ["Si", 0.128, 0.8802, 0.0382], ["Si", 0.3594, 0.6215, 0.0393], ["Si", 0.6276, 0.383, 0.0424], ["Si", 0.872, 0.1245, 0.0447], ["Si", 0.6235, 0.8645, 0.0508], ["Si", 0.8846, 0.6244, 0.046], ["Si", 0.981, 0.2543, 0.997], ["Si", 0.2858, 0.9893, 0.9969], ["Si", 0.9683, 0.775, 0.9992], ["Si", 0.2588, 0.4746, 0.9888], ["Si", 0.4808, 0.2859, 0.9983], ["Si", 0.7599, 0.9722, 0.0085], ["Si", 0.4848, 0.7657, 0.0048], ["Si", 0.7897, 0.4767, 0.0025], ["O", 0.8757, 0.8795, 0.4576], ["Y", 0.1243, 0.5981, 0.6329], ["O", 0.6999, 0.398, 0.8851], ["O", 0.0487, 0.6143, 0.7657], ["O", 0.8813, 0.3656, 0.9832], ["O", 0.7538, 0.144, 0.8942], ["Ta", 0.9419, 0.6482, 0.7161], ["O", 0.002, 0.7161, 0.9517], ["O", 0.6658, 0.106, 0.8017], ["O", 0.0042, 0.1557, 0.8625], ["Ta", 0.8079, 0.947, 0.7598], ["Y", 0.111, 0.1615, 0.8016], ["O", 0.0669, 0.935, 0.9084], ["O", 0.758, 0.9041, 0.646], ["O", 0.5396, 0.6922, 0.6495], ["Ta", 0.1284, 0.7664, 0.9097], ["Ta", 0.4014, 0.5993, 0.8132], ["O", 0.0041, 0.009, 0.5731], ["Ta", 0.194, 0.2552, 0.6398], ["O", 0.2367, 0.5873, 0.562], ["Y", 0.5212, 0.7465, 0.5124], ["O", 0.0508, 0.7335, 0.5277], ["O", 0.8095, 0.6024, 0.7708], ["O", 0.6042, 0.6129, 0.5642], ["O", 0.3229, 0.7559, 0.7867], ["O", 0.8444, 0.7113, 0.5987], ["O", 0.4975, 0.3918, 0.5688], ["O", 0.201, 0.281, 0.8967], ["O", 0.7521, 0.1696, 0.6182], ["O", 0.0538, 0.2646, 0.7435], ["Y", 0.1477, 0.4055, 0.5432], ["O", 0.7826, 0.6657, 0.6892], ["O", 0.6214, 0.1183, 0.4567], ["O", 0.8038, 0.8852, 0.8188], ["O", 0.4524, 0.2009, 0.7679], ["O", 0.5465, 0.126, 0.6861], ["O", 0.8007, 0.6365, 0.8632], ["Y", 0.4166, 0.7121, 0.7095], ["O", 0.0832, 0.8699, 0.8112], ["Ta", 0.1196, 0.0762, 0.538], ["Ta", 0.708, 0.6586, 0.6346], ["O", 0.1328, 0.2211, 0.5745], ["O", 0.3648, 0.381, 0.4593], ["O", 0.6745, 0.3271, 0.4898], ["Ta", 0.5011, 0.1154, 0.8159], ["O", 0.6735, 0.027, 0.9687], ["Y", 0.6091, 0.8232, 0.8188], ["O", 0.8202, 0.2992, 0.6939], ["O", 0.914, 0.1049, 0.7757], ["O", 0.256, 0.2817, 0.6963], ["Y", 0.4189, 0.5669, 0.6042], ["Y", 0.4927, 0.3978, 0.8908], ["O", 0.7595, 0.5502, 0.9565], ["Ta", 0.6614, 0.048, 0.6444], ["O", 0.2302, 0.0637, 0.8529], ["Y", 0.8517, 0.354, 0.6209], ["O", 0.9981, 0.0322, 0.6817], ["O", 0.1631, 0.7991, 0.6055], ["Ta", 0.9389, 0.1749, 0.7079], ["O", 0.7777, 0.4365, 0.556], ["Ta", 0.1526, 0.4355, 0.8784], ["O", 0.4835, 0.7071, 0.8576], ["O", 0.5408, 0.9956, 0.607], ["Ta", 0.2084, 0.7592, 0.5462], ["Y", 0.8248, 0.215, 0.8351], ["O", 0.3307, 0.5282, 0.7635], ["Ta", 0.6123, 0.102, 0.9188], ["Y", 0.424, 0.8178, 0.9135], ["Y", 0.6502, 0.2456, 0.7305], ["O", 0.712, 0.4929, 0.6356], ["Y", 0.3534, 0.0889, 0.7087], ["O", 0.405, 0.8942, 0.988], ["O", 0.3231, 0.502, 0.8615], ["O", 0.5323, 0.7126, 0.9588], ["O", 0.3736, 0.8944, 0.6869], ["O", 0.0045, 0.4821, 0.5872], ["O", 0.0237, 0.2588, 0.654], ["O", 0.3056, 0.6128, 0.6635], ["O", 0.7337, 0.7097, 0.4919], ["O", 0.2554, 0.7429, 0.9463], ["O", 0.5395, 0.2427, 0.9505], ["Ta", 0.8199, 0.508, 0.9006], ["O", 0.3955, 0.7596, 0.5697], ["O", 0.5263, 0.5425, 0.4852], ["O", 0.001, 0.4739, 0.4936], ["O", 0.6054, 0.4465, 0.7271], ["O", 0.0335, 0.1804, 0.9546], ["O", 0.2631, 0.8298, 0.8694], ["O", 0.247, 0.4029, 0.6142], ["O", 0.7393, 0.3509, 0.7913], ["O", 0.7731, 0.0777, 0.713], ["O", 0.5039, 0.2083, 0.8688], ["O", 0.1944, 0.4941, 0.9411], ["O", 0.502, 0.9268, 0.4875], ["O", 0.1399, 0.6166, 0.4499], ["Ta", 0.125, 0.1023, 0.9056], ["O", 0.0212, 0.5079, 0.6903], ["Y", 0.946, 0.7196, 0.8162], ["O", 0.2409, 0.9569, 0.5462], ["O", 0.2987, 0.7579, 0.4877], ["O", 0.4457, 0.9549, 0.8102], ["O", 0.385, 0.3898, 0.9764], ["O", 0.1379, 0.3781, 0.8187], ["Y", 0.3594, 0.9184, 0.6157], ["Ta", 0.2473, 0.9017, 0.8115], ["Ta", 0.6179, 0.4479, 0.5336], ["O", 0.2567, 0.0459, 0.9485], ["O", 0.6517, 0.8867, 0.7522], ["O", 0.0886, 0.6374, 0.869], ["O", 0.2785, 0.1014, 0.6384], ["O", 0.2385, 0.0326, 0.7671], ["O", 0.5346, 0.4731, 0.8239], ["Ta", 0.6654, 0.5066, 0.7773], ["O", 0.0237, 0.7402, 0.6736], ["O", 0.0413, 0.0424, 0.4842], ["O", 0.861, 0.877, 0.9881], ["O", 0.5544, 0.9666, 0.8869], ["Y", 0.1533, 0.4429, 0.7455], ["Y", 0.8901, 0.6078, 0.5386], ["Y", 0.9575, 0.892, 0.6299], ["O", 0.2024, 0.2355, 0.4949], ["O", 0.9124, 0.8193, 0.7448], ["O", 0.5479, 0.658, 0.7759], ["O", 0.9691, 0.4263, 0.8875]]}, "definitions": "The barrier for holes is the channel's valence edge less the insulator's, and that for electrons is the insulator's conduction edge less the channel's. By our own rule, the glass's valence edge passes over one filled level for every 20 anions, which in oxides usually puts it 0.2 to 0.7 eV under the highest, and with nitrogen can put it further. Its conduction edge passes over up to as many empty levels that are spread over fewer than ten atoms.", "run_times": ["r²SCAN and HSE06 on the channel's crystal in our DFT code (8 atoms): 26 s on 16 vCPUs (Intel Xeon).", "melt, quench and vibrations of the glass with PET-MAD, 6 runs (96 atoms): 1,339 to 1,531 s each on 4 vCPUs (AMD EPYC).", "r²SCAN relaxation of the glass in our DFT code, 6 runs (96 atoms): 94 to 526 s each on 16 vCPUs (AMD EPYC, Intel Xeon).", "levels of the glass in our DFT code, once with HSE06 and twice with dielectric-dependent PBE0, 6 runs (96 atoms): 187 to 313 s each on 16 vCPUs (AMD EPYC, Intel Xeon).", "melt and quench of the insulator on the channel with PET-MAD, 10 runs (212 atoms): 615 to 3,014 s each on 16 vCPUs (AMD EPYC, Intel Xeon).", "r²SCAN relaxation of the stack in our DFT code, 10 runs (212 atoms): 126 to 382 s each on 16 vCPUs (AMD EPYC, Intel Xeon)."]}